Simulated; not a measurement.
{"formula": "CaGeP", "space_group": "P4/nmm", "property": "orbital make-up of the electronic states", "method": {"name": "r²SCAN, with Löwdin's projections of the states", "program": "our DFT code", "known_error": "In our tests on 61 crystals, our DFT code and VASP agreed within 0.05 eV on a centre and 1 point on a share nine times in ten, but another choice of orbitals often changes a share by 10 to 60% of itself, and typically moves a centre by 0.1 eV, or by 0.3 for an early metal's d and 0.7 for a metal's p."}, "notes": ["Our DFT code projects the states on free atoms' orbitals, made orthogonal by Löwdin's method, and our own script averages over energy, so counts and shares are approximate.", "A shell's centre is the mean energy of the middle 80% of its filled states, over all its element's atoms, and its marks are the means around their 10% and 90% points. Its count includes its share of the bonds, so a formally empty shell has one too.", "Energies are from the Fermi level, and states are counted down to −17 eV. A shell may have gaps between its marks, so its centre is a mean and needn't be a level. Weight in a distant band can pull a mark far out, and the centre too.", "Densities of states are of both spins, and are converged to about 5%, except beside narrow peaks and in dips. Those at the Fermi level are averaged over about 0.1 eV, so beside a steep edge they take in its tail.", "The rest of the states lies in shells that aren't named, such as most elements' outer s, or in no orbital, as between the atoms. Most metals' empty p shells aren't projected on, so their neighbours' counts and shares take in part of that weight.", "The empty d shell of Ca is projected on for the shares, and not for the counts.", "The d shell of Ca is wide enough to take in part of the neighbours' states, so its weight at the Fermi level can be too high."], "values": {"filled_shells": {"Ge 4s": {"electrons_per_atom": 1.6, "centre_eV": -8.35, "lower_mark_eV": -11.6, "upper_mark_eV": -3.3}, "Ge 4p": {"electrons_per_atom": 2.6, "centre_eV": null, "lower_mark_eV": null, "upper_mark_eV": -1.0}, "P 3p": {"electrons_per_atom": 4.4, "centre_eV": -2.44, "lower_mark_eV": -4.9, "upper_mark_eV": -1.0}}, "states_at_the_fermi_level_per_eV_per_atom": 0.25, "mean_states_per_eV_per_atom_in_ranges_from_the_fermi_level": {"−1.5 to 0 eV": 0.29, "−0.3 to 0 eV": 0.25, "0 to 0.3 eV": 0.26, "0 to 1.5 eV": 0.21}, "shares_at_the_fermi_level_percent": {"Ge 4p": 43, "P 3p": 34, "Ca 3d": 14, "Ge 4s": 6, "the rest": 4}, "states_at_the_fermi_level_per_eV_per_atom_of_its_element": {"Ca 3d": 0.1, "Ge 4s": 0.042, "Ge 4p": 0.32, "P 3p": 0.26}}, "structure": {"origin_choice": 2, "cell": {"a": 4.071, "c": 8.26}, "sites": [["Ca", "2c", 0.25, 0.25, 0.1756], ["Ge", "2c", 0.25, 0.25, 0.5481], ["P", "2c", 0.25, 0.25, 0.8209]], "relaxed_in": "r²SCAN", "starting_structure": "a calculated one from the Alexandria database"}, "ground_state": {"method": "r²SCAN", "program": "our DFT code", "energy_above_hull_meV_per_atom": 73, "magnetic_order": "none"}, "notes_on_the_results": {"notes": ["Part of Ge 4p lies far down, among the s bands, which pull its lower mark down to −9.2 eV, and can pull its centre too, which comes out at −3.54 eV, so neither is given as a value.", "Within 1.5 eV of the Fermi level the density of states, per eV and atom and averaged over about 0.1 eV, is highest (0.50) at the lower end of that range. Within 1.5 eV of the Fermi level it is lowest (0.16) at +0.90 eV."]}, "run_times": {"this_property": ["Our DFT code, r²SCAN single point with density of states, 2 runs (6 atoms, 405 k-points, 2,048-point k-mesh for the density of states): 23 to 26 s each on 4 vCPUs (AMD EPYC).", "Of these, the runs added for the analysis of the shells (methods run: r²SCAN) used 1.7 vCPU-minutes.", "Of these, the runs added for the analysis of the Fermi level (methods run: r²SCAN) used 92 vCPU-seconds.", "A calculation may also rest on runs that weren't added for it."]}}